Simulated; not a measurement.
{"material": "amorphous SiO₂/largely crystalline HfO₂ with an oxide layer of 75% Sc and 25% Mo", "family": "dipole layers between amorphous silica and largely crystalline hafnia", "design": {"dopant": "Sc", "codopant": "Mo", "share": 25}, "added_cations_1e14_per_cm2": {"Mo": 1.81, "Sc": 5.44}, "method": "Learned potentials made this structure. NEP89 quenched the two films, and PET-MAD relaxed them, and then, with every mass set to 25 u, melted the middle of the stack at 5000 K, held it at 3200 K for 4.5 ps, cooled it to 1400 K in 9 ps and then to 100 K, and relaxed it. r²SCAN at 500 eV (PAW, Γ point, dipole correction) then relaxed it for up to 12 steps, towards 0.12 eV/Å. Atoms tagged 0 stayed where the potentials put them, and those tagged 2 moved as one body. The undoped stacks' and crystalline oxides' values were calculated beforehand in the DFT code, with the same PAW files. A threshold shift is the vacuum step of a blank, which is the same stack with a layer of HfO₂, less this stack's.", "check_against_measurements": "This method missed its check: for six elements, differences between mean shifts were 0.32 V off, where 0.25 was allowed and predicting no change gives 0.44. That supports a large change's direction, and not its size. The other quantities are unchecked. No measured shift was compared for Mo. Measured with Sc alone, in other stacks: −0.05 V for a whole film of its oxide, with fixed charge taken out (Adachi et al., ECS Transactions 11(4), 157, 2007).", "limits": "There is no silicon channel, gate metal or fixed charge, and the layer was put at the interface by hand. The potentials have no explicit long-range electrostatics. PET-MAD's energies favour large dipoles more than r²SCAN's do, so it probably exaggerates differences between layers. The slab's free faces can set its gap. The melt's height is fixed by an assumed volume for each oxide, which the added thickness mostly repeats.", "note": "This is one small glass. Its step scatters from glass to glass by 0.6 to 1.2 V, depending on the layer, so only the mean of many is a prediction. A state's shares are as the DFT code divides it among the atoms, and another division would give other shares.", "zero_of_the_shifts": "The blank only adds HfO₂ to HfO₂, which should shift nothing, yet its vacuum step lies 0.26 ± 0.05 V from that of the stack with no layer, for an unknown cause. So the zero of these shifts is unsure by about that much, and those from the blank were mostly more negative than the measured ones. This layer's mean shift is negative from the blank and positive from the stack with no layer, so the calculation doesn't show which way it moves a threshold.", "threshold_shift_of_all_cells_V": {"mean": -0.052, "standard_error": 0.078, "cells": 125, "mean_from_the_stack_with_no_layer": 0.204}, "r2SCAN": {"vacuum_step_hafnia_less_silica_eV": -0.938, "slab_gap_eV": 2.009, "highest_filled_state_shares": {"O": 0.9, "Si": 0.02, "Hf": 0.0, "Sc": 0.07, "Mo": 0.0}, "lowest_empty_state_shares": {"O": 0.37, "Si": 0.0, "Hf": 0.05, "Sc": 0.01, "Mo": 0.58}, "threshold_shift_V": -0.655, "largest_force_left_eV_per_angstrom": 0.306, "dopants": {"Mo": {"effective_coordination_number": 4.43, "oxygen_bond_angstrom": 1.828, "share_of_its_oxygens_on_Si": 0.0, "share_of_its_oxygens_on_Hf": 0.8}, "Sc": {"effective_coordination_number": 5.01, "oxygen_bond_angstrom": 2.081, "share_of_its_oxygens_on_Si": 0.41, "share_of_its_oxygens_on_Hf": 0.59}}, "Si_O_Si_bridges": 43, "oxygens_on_one_Si": 10, "O_O_bonds": 0}, "structure_from_the_learned_potentials": {"cell_angstrom": [10.5, 10.5, 29.0], "elements": "O O O Si O O Si O O Si Si Si O O Si Si O Si O Si O Si Si Si O O Si O Si O O O Si Si O O Si O O Si O O Si O O O O O O O O O O Si O Si Si O O Si O O O O O O O O Si O O O O O O O Hf Hf Hf Hf Hf Hf O Hf O Hf O O O O Hf O Hf O O O Hf O O Hf O O O O O O Hf Hf O O O O Hf Hf O O O O O O O O O O Hf O O O O O Hf Hf Hf Hf O Hf O Hf O O O O O Hf O O O O O O Sc Mo O O O O Sc O O O Sc O Mo Sc Sc O Sc", "tags": "10010000100000111011110111110010001010000100001011110011000110000111010121122221211111121222112222112211111121212121211121222121221122221212122111111111111111111111111", "positions_angstrom": [[5.262, 1.776, 13.832], [1.394, 6.51, 7.334], [8.62, 4.161, 5.077], [0.066, 8.259, 10.996], [8.257, 10.079, 8.617], [5.277, 7.773, 5.549], [3.845, 8.242, 6.117], [9.301, 0.424, 6.515], [5.169, 8.38, 10.134], [4.896, 7.31, 8.827], [1.675, 0.043, 8.703], [8.517, 4.153, 8.205], [9.757, 8.275, 7.248], [2.667, 0.768, 7.666], [8.307, 9.403, 10.052], [6.984, 3.612, 10.516], [7.176, 10.132, 10.965], [6.628, 7.547, 6.403], [5.608, 4.339, 10.995], [1.776, 10.204, 12.676], [4.371, 1.702, 9.939], [5.955, 9.051, 11.434], [4.367, 3.67, 6.12], [1.161, 8.628, 16.465], [9.813, 9.643, 10.57], [4.277, 5.908, 9.434], [8.047, 7.103, 11.755], [0.507, 0.367, 13.45], [2.022, 5.938, 5.952], [6.277, 7.185, 7.97], [8.002, 7.783, 10.192], [3.202, 4.806, 5.985], [3.911, 0.792, 6.655], [8.727, 9.536, 7.166], [6.571, 2.621, 9.302], [3.847, 7.892, 7.721], [9.873, 0.233, 14.638], [3.892, 2.138, 5.697], [4.679, 3.568, 7.709], [0.535, 7.675, 8.055], [0.061, 2.708, 6.246], [7.444, 2.584, 14.476], [7.195, 4.681, 5.747], [7.486, 8.92, 6.335], [1.434, 8.998, 8.299], [0.747, 5.16, 5.235], [8.476, 0.086, 13.825], [3.81, 9.864, 5.874], [0.263, 7.31, 9.66], [7.489, 2.698, 11.769], [5.307, 10.133, 12.444], [3.032, 3.527, 10.862], [7.202, 4.192, 7.285], [10.064, 4.243, 5.897], [3.662, 5.924, 11.949], [4.088, 4.923, 10.807], [5.148, 2.332, 8.638], [7.341, 6.294, 5.686], [0.371, 0.977, 8.502], [3.041, 1.833, 10.839], [2.099, 0.635, 10.153], [2.702, 7.331, 5.362], [9.688, 4.899, 7.348], [8.979, 2.593, 8.322], [5.714, 4.137, 5.269], [8.105, 4.571, 9.738], [2.764, 1.066, 12.335], [9.611, 7.54, 12.104], [9.943, 1.676, 7.37], [0.91, 7.116, 16.134], [5.21, 1.019, 7.651], [1.417, 8.885, 11.684], [10.013, 0.821, 23.923], [2.867, 9.663, 19.922], [3.074, 7.117, 20.099], [1.264, 3.214, 21.907], [3.016, 4.632, 22.388], [1.264, 1.969, 23.495], [8.27, 7.214, 23.498], [8.177, 3.134, 19.793], [6.516, 4.633, 22.388], [5.579, 2.637, 15.642], [8.18, 9.836, 18.215], [8.315, 8.411, 19.737], [10.028, 9.591, 20.26], [6.429, 0.376, 18.478], [6.567, 4.382, 15.937], [8.275, 8.463, 21.915], [4.446, 6.897, 17.994], [1.265, 5.742, 22.108], [10.016, 9.878, 22.401], [1.267, 8.464, 21.915], [1.174, 8.157, 19.883], [8.611, 6.843, 18.109], [10.02, 8.51, 23.877], [3.015, 8.512, 23.871], [8.265, 1.967, 23.493], [3.013, 3.264, 23.863], [6.533, 4.323, 20.307], [6.472, 5.785, 17.809], [10.014, 3.263, 23.868], [4.764, 0.494, 22.104], [9.145, 2.035, 18.396], [6.716, 1.744, 17.009], [6.489, 9.581, 20.242], [6.535, 7.11, 19.519], [4.833, 8.17, 19.753], [3.113, 5.536, 18.745], [4.767, 5.746, 22.1], [3.263, 4.315, 20.273], [6.513, 3.263, 23.859], [5.428, 9.66, 15.285], [3.013, 9.88, 22.397], [7.008, 1.164, 12.967], [3.02, 6.069, 23.916], [1.551, 1.275, 17.497], [8.267, 0.49, 22.109], [1.169, 6.317, 18.723], [1.257, 5.95, 13.611], [6.649, 1.805, 19.868], [3.015, 0.824, 23.919], [8.024, 4.387, 18.171], [1.263, 0.492, 22.11], [4.762, 3.22, 21.904], [6.515, 9.881, 22.396], [4.946, 9.461, 18.09], [6.517, 6.07, 23.915], [2.694, 9.336, 13.685], [8.271, 3.214, 21.907], [8.268, 5.743, 22.104], [3.06, 0.045, 18.077], [4.912, 3.126, 19.817], [4.764, 1.969, 23.489], [4.768, 7.216, 23.494], [10.016, 6.068, 23.92], [10.017, 4.629, 22.392], [3.923, 6.957, 14.838], [1.267, 7.215, 23.499], [9.153, 4.572, 15.051], [6.518, 8.512, 23.868], [9.908, 7.098, 20.136], [4.766, 8.468, 21.912], [6.513, 0.823, 23.917], [4.791, 8.03, 16.151], [0.037, 9.586, 15.68], [4.906, 4.407, 18.241], [2.231, 3.902, 17.758], [3.726, 1.268, 16.118], [6.5, 7.061, 16.374], [1.198, 3.196, 15.282], [7.571, 4.6, 14.022], [9.864, 5.65, 18.69], [10.374, 4.733, 17.288], [0.822, 9.125, 18.035], [9.624, 1.346, 15.831], [9.804, 4.467, 20.128], [2.77, 7.047, 13.284], [2.753, 9.095, 16.524], [3.803, 3.693, 15.674], [4.336, 1.444, 18.8], [9.982, 0.407, 17.695], [7.854, 5.63, 12.328], [2.431, 2.769, 16.413], [0.499, 5.364, 15.201], [4.196, 0.089, 14.208], [6.739, 7.932, 12.332], [8.531, 3.08, 16.445]]}, "structure_after_r2SCAN": {"cell_angstrom": [10.5, 10.5, 29.0], "elements": "O O O Si O O Si O O Si Si Si O O Si Si O Si O Si O Si Si Si O O Si O Si O O O Si Si O O Si O O Si O O Si O O O O O O O O O O Si O Si Si O O Si O O O O O O O O Si O O O O O O O Hf Hf Hf Hf Hf Hf O Hf O Hf O O O O Hf O Hf O O O Hf O O Hf O O O O O O Hf Hf O O O O Hf Hf O O O O O O O O O O Hf O O O O O Hf Hf Hf Hf O Hf O Hf O O O O O Hf O O O O O O Sc Mo O O O O Sc O O O Sc O Mo Sc Sc O Sc", "tags": "10010000100000111011110111110010001010000100001011110011000110000111010121122221211111121222112222112211111121212121211121222121221122221212122111111111111111111111111", "positions_angstrom": [[5.282, 2.104, 13.5], [1.394, 6.51, 7.334], [8.62, 4.161, 5.077], [0.06, 8.139, 10.946], [8.257, 10.079, 8.617], [5.277, 7.773, 5.549], [3.845, 8.242, 6.117], [9.301, 0.424, 6.515], [5.146, 8.414, 10.061], [4.896, 7.31, 8.827], [1.675, 0.043, 8.703], [8.517, 4.153, 8.205], [9.757, 8.275, 7.248], [2.667, 0.768, 7.666], [8.339, 9.441, 10.05], [6.971, 3.599, 10.483], [7.203, 10.201, 10.929], [6.628, 7.547, 6.403], [5.56, 4.287, 10.891], [1.854, 10.36, 12.035], [4.215, 1.777, 9.836], [5.91, 9.144, 11.319], [4.367, 3.67, 6.12], [1.763, 8.841, 15.615], [9.864, 9.571, 10.512], [4.273, 5.914, 9.352], [7.96, 7.208, 11.677], [0.527, 0.464, 12.77], [2.022, 5.938, 5.952], [6.277, 7.185, 7.97], [7.949, 7.849, 10.131], [3.202, 4.806, 5.985], [3.911, 0.792, 6.655], [8.727, 9.536, 7.166], [6.566, 2.52, 9.335], [3.847, 7.892, 7.721], [10.107, 0.227, 14.098], [3.892, 2.138, 5.697], [4.679, 3.568, 7.709], [0.535, 7.675, 8.055], [0.061, 2.708, 6.246], [7.59, 2.432, 14.311], [7.195, 4.681, 5.747], [7.486, 8.92, 6.335], [1.434, 8.998, 8.299], [0.747, 5.16, 5.235], [8.637, -0.025, 13.508], [3.81, 9.864, 5.874], [0.191, 7.211, 9.593], [7.525, 2.797, 11.78], [5.175, 10.304, 12.129], [2.984, 3.739, 10.777], [7.202, 4.192, 7.285], [10.064, 4.243, 5.897], [3.857, 6.104, 11.872], [4.12, 5.04, 10.762], [5.148, 2.332, 8.638], [7.341, 6.294, 5.686], [0.371, 0.977, 8.502], [3.058, 2.11, 10.86], [2.071, 0.518, 10.313], [2.702, 7.331, 5.362], [9.688, 4.899, 7.348], [8.979, 2.593, 8.322], [5.714, 4.137, 5.269], [8.076, 4.558, 9.704], [2.821, 1.416, 12.29], [9.532, 7.551, 12.076], [9.943, 1.676, 7.37], [1.751, 7.346, 15.069], [5.21, 1.019, 7.651], [1.482, 8.733, 11.439], [10.471, 1.012, 23.153], [3.312, 9.821, 19.275], [3.555, 7.277, 19.288], [1.722, 3.406, 21.137], [3.474, 4.823, 21.619], [1.722, 2.16, 22.725], [8.728, 7.405, 22.728], [8.585, 3.365, 19.047], [6.974, 4.824, 21.618], [5.696, 2.962, 15.288], [8.53, 10.002, 17.501], [8.712, 8.556, 18.969], [10.501, 9.833, 19.346], [6.823, 0.612, 17.897], [6.686, 4.707, 15.153], [8.733, 8.654, 21.146], [4.95, 7.061, 17.155], [1.724, 5.933, 21.338], [10.475, 10.069, 21.631], [1.725, 8.655, 21.145], [1.666, 8.308, 19.122], [9.052, 7.097, 17.367], [10.478, 8.701, 23.108], [3.473, 8.703, 23.101], [8.723, 2.158, 22.723], [3.471, 3.455, 23.094], [6.954, 4.552, 19.515], [6.89, 5.957, 16.918], [10.472, 3.454, 23.099], [5.222, 0.685, 21.335], [9.537, 2.143, 17.769], [6.97, 2.172, 16.672], [6.917, 9.734, 19.521], [6.979, 7.281, 18.751], [5.292, 8.327, 18.99], [3.555, 5.714, 17.93], [5.225, 5.937, 21.33], [3.773, 4.575, 19.507], [6.971, 3.454, 23.089], [5.953, 10.252, 14.577], [3.471, 10.071, 21.628], [6.978, 0.989, 12.977], [3.478, 6.26, 23.147], [1.84, 1.433, 16.988], [8.725, 0.681, 21.339], [1.621, 6.54, 17.967], [1.304, 6.081, 12.776], [7.095, 1.989, 19.328], [3.473, 1.015, 23.15], [8.471, 4.591, 17.382], [1.721, 0.683, 21.34], [5.22, 3.411, 21.135], [6.973, 10.072, 21.627], [5.363, 9.666, 17.364], [6.975, 6.261, 23.146], [2.781, 9.602, 13.139], [8.729, 3.405, 21.137], [8.726, 5.934, 21.335], [3.442, 0.265, 17.448], [5.364, 3.313, 19.078], [5.222, 2.16, 22.719], [5.226, 7.407, 22.725], [10.474, 6.259, 23.151], [10.475, 4.82, 21.623], [4.406, 7.582, 14.152], [1.725, 7.406, 22.73], [9.375, 4.446, 14.376], [6.976, 8.703, 23.099], [10.36, 7.303, 19.403], [5.224, 8.659, 21.143], [6.971, 1.014, 23.148], [5.466, 8.445, 15.42], [0.44, 9.615, 15.013], [5.277, 4.466, 17.378], [2.407, 4.06, 17.316], [3.996, 1.609, 15.747], [7.08, 7.367, 15.62], [1.3, 3.356, 14.77], [7.739, 4.329, 13.384], [10.29, 5.894, 17.946], [10.786, 5.193, 16.447], [1.5, 9.194, 17.244], [9.974, 1.329, 15.307], [10.244, 4.659, 19.342], [2.798, 7.358, 12.984], [3.269, 9.588, 15.651], [3.839, 3.978, 15.106], [4.749, 1.551, 18.29], [10.408, 0.449, 17.257], [7.689, 5.698, 12.002], [2.556, 3.011, 15.912], [0.613, 5.472, 14.353], [4.148, 0.396, 13.888], [6.707, 8.091, 12.288], [8.893, 2.998, 15.825]]}, "run_times": ["melt and quench of 2 cells with the learned potential PET-MAD, 64 runs (167 atoms): 2,486 to 5,265 s each on 4 vCPUs (AMD EPYC, Intel Xeon).", "r²SCAN relaxation, 127 runs (167 atoms): 100 to 968 s each on 16 vCPUs (AMD EPYC, Intel Xeon).", "HSE06 single point, 4 runs (167 atoms): 435 to 449 s each on 16 vCPUs (AMD EPYC)."]}